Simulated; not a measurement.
{"step": "HfNF2* + H* → HfNF* + HF*", "face": "HfN(100)", "about": "Part of a network of reactions for the thermal atomic layer deposition of HfN on itself. The slab was cut from the crystal at rev-vdW-DF2's lattice (a = 4.529 Å), and is 6.9 Å thick, with its lowest 50% of atoms held and Hf and N outermost. In rev-vdW-DF2 it had the lowest surface energy of 6 endings with the film's own formula, of 6 low-index faces that aren't polar, each in its smallest cell. In rev-vdW-DF2's tests of this slab with Cl, CO and an adatom, a finer k-mesh than the energies' moved an energy of adsorption by up to 0.02 eV (1.1%), a wider cell (where the site was the same) by 0.01 eV (0.6%), and more held layers by 0.07 eV (3.0%), where the percentages are of those energies' mean size. Its low work function can bring the program's warning of density in the vacuum, but 7.5 Å more vacuum moved the energies of NH₃, NH₂ and Br by at most 0.001 eV (0.1% of their binding). Vibrations are taken on a rigid slab, so by the reduced mass the stretch of a bond to one of its N, other than H's, can be a quarter or more too low.", "method": "Plane-wave PAW DFT in our DFT code. rev-vdW-DF2 made the structures and vibrations, from starts that learned potentials proposed, and r²SCAN+rVV10, optB88-vdW and RPBE are single points on those structures. optB88-vdW is close kin to rev-vdW-DF2, so their agreement shows little, and RPBE has no dispersion, so it binds large fragments too weakly. A star marks what is adsorbed. Each fragment is alone in its cell on a clean face, where a film that grows is crowded and rough. Energies are electronic, with no zero-point energy unless they say so. The slab is Hf40N40, with its lowest 40 atoms held, in a cell of 1.03 nm² by 22.5 Å, with a dipole correction. Its k-mesh is 2×2 shifted for structures and 3×3 for energies, which are extrapolated from a Gaussian smearing of 0.2 eV. Each energy had a search for lower electronic states. rev-vdW-DF2's also tested for a magnet, and the other methods have spin only where it found one. Wavenumbers are with the slab held still, so by the reduced mass the stretch of a bond to one of its atoms is too low, by up to about half where that atom is much the lighter. Reactants and products are each at their lowest found, and apart, from runs that aren't among those timed here. Atoms count as bonded within 1.22 times the sum of their covalent radii plus 0.1 Å, and hollows of different stacking aren't told apart.", "search": "The learned potential PET-MAD began 36 scans and 80 guesses with the bonds half made, and refined the lowest, which it also tried at 24 other places. Another learned potential climbed from 32 copies of the lowest tops. DFT tried 2 of the lowest paths, and a lower one may exist. Moves between sites and conformers are taken to be faster than the step. One calculator jumped between all these structures, which is the likely cause of any warning on its trajectory's energy.", "known_errors": ["Against 15 barriers of small molecules on Ru, Rh, Ir and NiAl, derived from measurements (three are those of functionals that match molecular beams, one of them RPBE), the mean absolute error was 0.41 eV (46% of the mean size) in rev-vdW-DF2, 0.50 (55%) in r²SCAN+rVV10, 0.35 (39%) in optB88-vdW and 0.16 (18%) in RPBE. On average rev-vdW-DF2 put the 7 from the gas 0.56 eV (77%) too low, the 5 splittings on the surface 0.29 eV (31%) too low and the 3 recombinations 0.28 eV (22%) too high. In rev-vdW-DF2, 29 differences between them of over 0.2 eV (0.87 on average) were 58% off, and 86% had the right sign. So rev-vdW-DF2 missed our pass mark (0.2 eV and 25%, with differences under 50% off and 85% right in sign). RPBE met it. Trends between faces are barely tested. No measured case had a halogen, a precursor or a large ligand, or was on Mo or a silicide.", "In all 26 whole reactions that were checked against tabulated enthalpies (of metal halides, carbonyls and RuO₄), all four methods put the way from the gaseous precursor to the film too far uphill, by a mean 1.6 to 1.9 eV a molecule (47% to 57% of the mean size). Their spread doesn't show this error, and how it's shared among the steps is unknown.", "A random 162 steps were searched again on PET-MAD alone, about three times as hard and from another seed. In rev-vdW-DF2 its top was over 0.1 eV lower (about 14% of a typical barrier) in 24, and that much higher in 11. Only 10 of the lower ones were converged saddles that lead to the products, and those were at most 0.5 eV lower.", "As a test of the program alone, VASP made r²SCAN+rVV10 single points on the same structures for 1099 steps of smaller fragments without spin. Its barriers differed from our DFT code's by a mean 0.004 eV (0.6% of their mean size), and by at most 0.03."], "outcome": "On the lowest proposed path DFT couldn't converge this step's saddle, so the barrier is only an estimate, which may be too high or too low. The top is no stationary point: DFT relaxed it with its reacting coordinates held where PET-MAD's path was highest, and with springs on any other bond within the adsorbate that was about to part. ", "in_rev-vdW-DF2": {"apart": {"HfNF2*": "Hf to 4 Hf and 1 N; F to 1 Hf (×2); N to 1 Hf", "H*": "H to 1 Hf", "HfNF*": "Hf to 4 Hf and 1 N; F to 1 Hf; N to 1 Hf"}, "at_the_top": {"bonds_to_the_slab_Å": {"Hf1–N(s)": [2.13], "Hf1–Hf(s)": [3.0, 3.17, 3.25, 3.35], "F2–Hf(s)": [2.4], "F3–Hf(s)": [2.18], "N4–Hf(s)": [2.01]}, "own_bonds_Å": {"Hf1–F3": 2.12, "Hf1–N4": 1.87, "F2–H5": 0.97}, "bader_charge_e": -0.96, "bader_charges_e": {"Hf1": 1.43, "F2": -0.78, "F3": -0.78, "N4": -1.41, "H5": 0.58}, "work_function_eV": {"clean": 2.87, "with_it": 3.56}, "d_band_centre_of_the_bonded_atoms_when_clean_eV": 1.44, "largest_move_of_a_slab_atom_Å": 0.33, "structure_Å": "Hf1 0.00 0.00 2.17; F2 -4.39 -0.20 2.23; F3 1.75 -1.20 2.13; N4 0.73 1.72 2.14; H5 -3.42 -0.12 2.25; Hf(s) 1.03 1.99 0.17; Hf(s) 2.08 -1.19 -0.03; Hf(s) -2.08 0.89 -0.05; Hf(s) -1.08 -2.21 -0.11; N(s) 0.03 -0.14 0.05; Hf(s) -5.04 -0.14 -0.08"}}, "notes": ["HF* has no energy, as it relaxed to F* + H*."], "doubts": ["Some of these results are doubtful; see the notes after them."], "notes_on_the_results": {"doubts": ["No minimum was found for HF on this face, so the barrier leaves out the products. With HF as a gas they lie 3.18 eV above the reactants in rev-vdW-DF2, and 0.60 eV above this top, so freeing it takes at least that much more.", "The minimum just before the top, with the reactants side by side, lies 0.71 eV below them apart, so the barrier from there is that much higher."]}, "run_times": ["a search for a fragment's poses with the learned potential PET-MAD (84 atoms): 269 s on 16 vCPUs (AMD EPYC).", "a search for a step's saddles with the learned potential PET-MAD (85 atoms): 2,831 s on 16 vCPUs (AMD EPYC).", "rev-vdW-DF2 search for a saddle and its ends in our DFT code, with the learned potential PET-MAD choosing the steps, 2 runs (85 atoms): 1,295 to 4,403 s each on 16 vCPUs (Intel Xeon).", "rev-vdW-DF2 relaxation of a slab in our DFT code (80 atoms): 41 s on 16 vCPUs (AMD EPYC).", "rev-vdW-DF2 single point on a slab in our DFT code, with a search for lower electronic states, 3 runs (80 to 85 atoms): 29 to 657 s each on 16 vCPUs (AMD EPYC, Intel Xeon).", "r²SCAN+rVV10 single point on a slab in our DFT code, with a search for lower electronic states, 2 runs (80 to 85 atoms): 286 to 399 s each on 16 vCPUs (AMD EPYC, Intel Xeon).", "optB88-vdW single point on a slab in our DFT code, with a search for lower electronic states, 2 runs (80 to 85 atoms): 78 to 164 s each on 16 vCPUs (AMD EPYC, Intel Xeon).", "RPBE single point on a slab in our DFT code, with a search for lower electronic states, 2 runs (80 to 85 atoms): 51 to 57 s each on 16 vCPUs (AMD EPYC).", "searches for saddles and their ends with a learned potential, and not DFT (85 atoms): 17 s on one shared H100.", "rev-vdW-DF2 force constants of an adsorbate by finite differences in our DFT code (85 atoms): 800 s on 16 vCPUs (Intel Xeon)."]}